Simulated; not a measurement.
{"formula": "La2Zn2Sn", "space_group": "Cmmm", "property": "relaxed structure and formation energy", "method": {"name": "r²SCAN", "program": "dft", "known_error": "On alloys and other crystals with few anions or none in our tests, it missed measured formation enthalpies by 0.05 eV per atom and volumes by 1.5% on average. Its competing phases and elements may have used any of our builds. Put on one zero, their energies agreed within 0.13 meV per atom in nine of ten, but about one magnetic run in fifty ended in another state."}, "notes": ["A learned potential took the relaxation's first steps, and DFT finished it. No distortion of lower symmetry was looked for, except any that an order of spins or orbitals brings, so the crystal may be unstable against one.", "The values with spin–orbit coupling rest on a further run, with no atom moved. All the others leave it out.", "The hull is built from a list of measured and predicted phases of these elements, in the same method. Most of those were relaxed by a learned potential and then loosely by DFT, which in a few left the potential's cell as it was.", "The states at the Fermi level are averaged over about 0.1 eV.", "The formation energy is relative to double hcp La, hcp Zn and grey Sn.", "Our list of phases has no other structure of this formula, so none was compared.", "r²SCAN puts grey tin, the reference for Sn, about 0.1 eV per atom too far below white tin, the metal (against the real difference in Mehl et al., arXiv:2010.07168). So a metal's formation energy can be about 0.1 eV too high for each Sn atom, as our fit to measured intermetallics also finds, with a wide scatter. That changes its energy above the hull only where elemental Sn is a competing phase."], "structure": {"cell": {"a": 4.433, "b": 13.51, "c": 4.286}, "sites": [["La", "4i", 0, 0.1168, 0], ["Zn", "4j", 0, 0.2944, 0.5], ["Sn", "2c", 0.5, 0, 0.5]], "relaxed_in": "r²SCAN", "before_relaxation": {"source": "a calculated one from the Alexandria database", "space_group": "Cmmm", "cell": {"a": 4.611, "b": 14.108, "c": 3.96}, "sites": [["La", "4i", 0, 0.1196, 0], ["Zn", "4j", 0, 0.2951, 0.5], ["Sn", "2c", 0.5, 0, 0.5]]}}, "values": {"formation_energy_eV_per_atom": -0.592, "energy_above_hull_meV_per_atom": 46, "cohesive_energy_eV_per_atom": 3.41, "band_gap_eV": 0.0, "states_at_fermi_level_per_eV_per_atom": 0.71, "unenhanced_sommerfeld_coefficient_mJ_per_K2_per_mol_of_atoms": 1.68, "density_g_per_cm3": 6.82, "volume_Å3_per_atom": 25.67, "magnetic_order": "none", "formation_energy_with_spin_orbit_eV_per_atom": -0.594, "band_gap_with_spin_orbit_eV": 0.0, "states_at_fermi_level_with_spin_orbit_per_eV_per_atom": 0.71, "dimensions_of_bonding": 3, "is_polar": false, "nearest_neighbours_Å": {"Zn–Zn": 2.52, "Zn–Sn": 2.78, "La–La": 3.16}, "neighbours": {"La": "1 La at 3.16 Å, 6 Zn (2 at 3.22 and 4 at 3.31 Å) and 4 Sn at 3.46 Å", "Zn": "2 Zn at 2.52 Å (123° apart), 1 Sn at 2.78 Å and 6 La (2 at 3.22 and 4 at 3.31 Å)", "Sn": "2 Zn at 2.78 Å (180° apart) and 8 La at 3.46 Å"}, "lowest_mixture_of_other_formulas": [{"formula": "La4Sn3", "space_group": "I-43d", "share_of_atoms": 0.467, "formation_energy_eV_per_atom": -0.931, "structure_is_by_analogy": true}, {"formula": "LaZn4", "space_group": "Cmcm", "share_of_atoms": 0.333, "formation_energy_eV_per_atom": -0.372, "structure_is_from": "the Materials Project"}, {"formula": "LaZn2", "space_group": "Imma", "share_of_atoms": 0.2, "formation_energy_eV_per_atom": -0.4, "structure_is_from": "the Materials Project"}], "energy_above_that_mixture_meV_per_atom": 46}, "notes_on_the_results": {"notes": ["No lower state came from starting with parallel or opposed spins. The first, coarse run had moments, which died in the relaxation."]}, "run_times": {"relaxation_and_ground_state": ["The learned potential PET-MAD, first guess at the structure, which DFT may not use (5 atoms): 14 s on 4 vCPUs (AMD EPYC).", "r²SCAN single point, 10 runs: from 11 s (5 atoms, 80 k-points, spin-polarised) to 22 s (10 atoms, 162 k-points, spin-polarised, light settings) on 4 vCPUs (AMD EPYC), summing to 2.8 min.", "r²SCAN single point, 2 runs (10 atoms, 200 k-points, spin-polarised, light settings): 11 to 12 s each on 16 vCPUs (AMD EPYC).", "r²SCAN relaxation, 2 runs (5 atoms, 288 k-points, spin-polarised, 6 steps): 12 to 15 s each on 16 vCPUs (AMD EPYC).", "r²SCAN single point with band energies (5 atoms, 324 k-points, bands at 289 k-points): 19 s on 4 vCPUs (AMD EPYC).", "r²SCAN single point with density of states (5 atoms, 189 k-points, 1,512-point k-mesh for the density of states): 13 s on 4 vCPUs (AMD EPYC).", "r²SCAN+SOC single point with density of states (5 atoms, 189 k-points, 1,512-point k-mesh for the density of states): 17 s on 16 vCPUs (AMD EPYC).", "Together these used 32 vCPU-minutes."]}}